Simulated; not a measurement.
{"formula": "CsBi2S4", "space_group": "P-1", "property": "orbital make-up of the electronic states", "method": {"name": "r²SCAN+rVV10, with Löwdin's projections of the states", "program": "our DFT code", "known_error": "In our tests on 61 crystals, our DFT code and VASP agreed within 0.05 eV on a centre and 1 point on a share nine times in ten, but another choice of orbitals often changes a share by 10 to 60% of itself, and typically moves a centre by 0.1 eV, or by 0.3 for an early metal's d and 0.7 for a metal's p."}, "notes": ["Our DFT code projects the states on free atoms' orbitals, made orthogonal by Löwdin's method, and our own script averages over energy, so counts and shares are approximate.", "A shell's centre is the mean energy of the middle 80% of its filled states, over all its element's atoms, and its marks are the means around their 10% and 90% points. Its count includes its share of the bonds, so a formally empty shell has one too.", "Energies are from the valence-band top, and states are counted down to −17 eV. A shell may have gaps between its marks, so its centre is a mean and needn't be a level. Weight in a distant band can pull a mark far out, and the centre too.", "The shares of the highest filled and the lowest empty state are means over any states that are degenerate with them. Those within 0.3 eV can differ, since a flatter band nearby can outweigh that state.", "The rest of the states lies in shells that aren't named, such as most elements' outer s, or in no orbital, as between the atoms. Most metals' empty p shells aren't projected on, so their neighbours' counts and shares take in part of that weight.", "The empty d shell of Cs isn't projected on, so the other atoms' shares take in part of that weight.", "These states are calculated without spin–orbit coupling, which would split Bi 6p and Cs 5p.", "The remaining notes are on the crystal's structure and ground state.", "Without spin–orbit coupling, the gap in r²SCAN+rVV10 of a compound of Pb, Bi or Po can be far wider than the real one, as it is in PbTe and Bi₂Te₃.", "With spin–orbit coupling a gap in r²SCAN+rVV10 is usually too narrow, so it needn't be nearer the real one than the gap without."], "caution": "The crystal's structure or ground state is in some doubt; see the notes after the results.", "values": {"filled_shells": {"Cs 5p": {"electrons_per_atom": 6.0, "centre_eV": -7.9, "lower_mark_eV": -8.3, "upper_mark_eV": -7.4}, "Bi 6s": {"electrons_per_atom": 1.9, "centre_eV": -10.11, "lower_mark_eV": -13.6, "upper_mark_eV": -3.2}, "Bi 6p": {"electrons_per_atom": 2.2, "centre_eV": null, "lower_mark_eV": null, "upper_mark_eV": -1.8}, "S 3p": {"electrons_per_atom": 4.7, "centre_eV": -2.27, "lower_mark_eV": -5.3, "upper_mark_eV": -0.5}}, "shares_within_0.3_eV_of_the_valence_band_top_percent": {"S 3p": 89, "Bi 6s": 4, "Bi 6p": 3, "the rest": 4}, "shares_within_0.3_eV_of_the_conduction_band_bottom_percent": {"Bi 6p": 73, "S 3p": 10, "Bi 6s": 1, "the rest": 16}, "shares_of_the_highest_filled_state_percent": {"S 3p": 80, "Bi 6s": 14, "Bi 6p": 3, "the rest": 3}, "shares_of_the_lowest_empty_state_percent": {"Bi 6p": 78, "S 3p": 5, "the rest": 17}}, "structure": {"cell": {"a": 5.672, "b": 7.013, "c": 11.202, "alpha": 85.52, "beta": 90.24, "gamma": 66.49}, "sites": [["Cs", "2i", 0.1594, 0.1886, 0.0613], ["Bi", "2i", 0.1528, 0.1933, 0.5678], ["Bi", "2i", 0.4433, 0.6028, 0.6949], ["S", "2i", -0.0255, 0.56, 0.6729], ["S", "2i", 0.3465, 0.8029, 0.4545], ["S", "2i", 0.2642, 0.9636, 0.777], ["S", "2i", 0.4489, 0.5924, 0.0719]], "relaxed_in": "r²SCAN+rVV10", "starting_structure": "a guess, made by putting other elements into another crystal's structure, and relaxing or resizing it with learned potentials"}, "ground_state": {"method": "r²SCAN+rVV10", "program": "our DFT code", "energy_above_hull_meV_per_atom": 27, "magnetic_order": "none"}, "notes_on_the_results": {"notes": ["Part of Bi 6p lies far down, among the s bands, which pull its lower mark down to −12.1 eV, and can pull its centre too, which comes out at −4.32 eV, so neither is given as a value.", "The highest energy at which Cs 5p holds most of the states is −7.38 eV, and the next band begins 1.95 eV above that.", "The remaining notes are on the crystal's structure and ground state.", "The crystal's relaxation moved far from the starting structure."]}, "run_times": {"this_property": ["Our DFT code, r²SCAN+rVV10 single point with density of states (14 atoms, 60 k-points, 495-point k-mesh for the density of states): 36 s on 16 vCPUs (AMD EPYC)."]}}